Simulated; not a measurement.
{"formula": "Ag5(PO4)Te", "space_group": "P4/nmm", "property": "dielectric response", "method": {"name": "r²SCAN perturbation theory, at 0 K", "program": "dft"}, "notes": ["In our tests on crystals that have gaps under 1.5 eV and no Pb or Bi, the electronic permittivity was up to 40% off.", "The indices and the reflectance, at normal incidence, hold well below the gap and above the vibrations, and the polarisability is by Clausius and Mossotti's relation. A single permittivity is a mean over directions, and the single index and the reflectance follow from the mean electronic permittivity. The principal indices are listed lowest first, and the birefringence is their spread.", "Tensors have x along a and y in the plane of a and b, and a Born tensor is that of the atom at its site's listed position, with a row for each direction of the field. An element's sites are numbered in the structure's order.", "The listed frequencies are harmonic, at Γ and transverse, with each degenerate set given once. Stability away from Γ wasn't calculated.", "The values leave out spin–orbit coupling.", "The remaining notes are on the crystal's structure and ground state.", "r²SCAN puts Cu's and Ag's filled d levels too high, so such a compound's gap is typically 0.8 to 1.5 eV too narrow, and can close."], "caution": "Some of these results are doubtful; see the notes after them.", "values": {"static_permittivity": 13.4, "electronic_permittivity": 6.62, "ionic_permittivity": 6.75, "refractive_index": 2.57, "principal_refractive_indices": [2.403, 2.653, 2.653], "birefringence": 0.25, "reflectance_below_the_gap": 0.194, "electronic_polarisability_Å3_per_formula_unit": 28.1, "static_permittivity_tensor": [[14.2, 0, 0], [0, 14.2, 0], [0, 0, 11.8]], "electronic_permittivity_tensor": [[7.04, 0, 0], [0, 7.04, 0], [0, 0, 5.77]], "born_charges_e": [{"site": "Ag1", "mean": 1.51, "tensor": [[1.4, 0, 0], [0, 1.4, 0], [0, 0, 1.73]]}, {"site": "Ag2", "mean": 1.24, "tensor": [[1.28, 0.18, 0.13], [0.18, 1.28, 0.13], [0.21, 0.21, 1.15]]}, {"site": "P", "mean": 3.62, "tensor": [[3.6, 0, 0], [0, 3.6, 0], [0, 0, 3.64]]}, {"site": "O", "mean": -2.2, "tensor": [[-1.85, 0, 0], [0, -2.42, -0.71], [0, -0.55, -2.33]]}, {"site": "Te", "mean": -1.28, "tensor": [[-1.59, 0, 0], [0, -1.59, 0], [0, 0, -0.65]]}], "infrared_active_frequencies_cm-1": [41, 59, 68, 83, 103, 156, 164, 168, 210, 214, 529, 545, 969, 987], "permittivity_that_each_adds": [0.32, 2.03, 0.99, 0.0, 0.01, 0.13, 0.05, 1.6, 0.74, 0.29, 0.09, 0.17, 0.21, 0.12], "other_optical_frequencies_cm-1": [30, 41, 42, 45, 53, 56, 58, 68, 78, 86, 88, 89, 103, 106, 125, 157, 165, 178, 182, 202, 237, 289, 400, 424, 439, 474, 517, 551, 901, 907, 942, 972], "highest_polar_longitudinal_frequency_cm-1": 1017}, "structure": {"origin_choice": 2, "cell": {"a": 6.986, "c": 7.387}, "sites": [["Ag", "2c", 0.25, 0.25, 0.0347], ["Ag", "8j", 0.0283, 0.0283, 0.2982], ["P", "2a", 0.75, 0.25, 0], ["O", "8i", 0.25, 0.5673, 0.8807], ["Te", "2c", 0.25, 0.25, 0.5112]], "relaxed_in": "r²SCAN", "starting_structure": "a calculated one from the Materials Project"}, "ground_state": {"method": "r²SCAN", "program": "dft", "energy_above_hull_meV_per_atom": 0, "magnetic_order": "none"}, "notes_on_the_results": {"notes": ["The k-mesh may be coarse for the vibrations. It wasn't refined further, since a small error in their forces would change the static permittivity by under 4%.", "The least direct gap is only 1.08 eV in r²SCAN, whose gaps are usually too narrow, so the electronic permittivity and the figures that follow from it may be too large. In our tests r²SCAN's ε∞ was 7% above measurement in GaAs, but 29% in Cu₂O, whose band edge has d states.", "Of the 6.75 that the ions add to the mean permittivity, 2.03 comes from the vibration at 59 cm⁻¹ (kinetic energy 81% Ag and 17% Te), 1.60 from that at 168 cm⁻¹ (39% O, 38% Ag and 17% P) and 0.99 from that at 68 cm⁻¹ (65% Ag and 30% Te). The lowest vibration that adds 0.1 or more is at 41 cm⁻¹ (82% Ag and 17% Te), and adds 0.32. The polar vibrations' mean frequency, weighted by what each adds and taken over inverse squares, is 79 cm⁻¹.", "The lowest optical vibration's kinetic energy is 84% Ag and 10% O, and the highest one's 57% O and 43% P.", "The structure's symmetry forbids piezoelectricity."], "on_the_method": {"known_error": "In our tests against measurements, in r²SCAN, electronic permittivities over 5, in transition metals' compounds, were typically 16% too high (12 crystals), and static ones under 20 in those compounds were 13% off (10, mostly measured at room temperature)."}}, "run_times": {"this_property": ["r²SCAN DFPT Γ-point phonons, permittivity and Born charges with their ground state (22 atoms, 5×5×5 k-mesh, 8×8×8 k-mesh for the density and further k-points of its own for the field's response): 7.9 min on 16 vCPUs (AMD EPYC)."]}}